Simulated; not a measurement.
{"fragment": "Si3H8", "formula": "Si3H8", "covered_by": "CO*, 12 in the cell, or 9.6 a nm²", "face": "tetragonal WSi₂(112)", "about": "Part of a network of reactions for the thermal atomic layer deposition of WSi2 on itself. The slab was cut from the crystal at rev-vdW-DF2's lattice (a = 3.226, c = 7.858 Å), and is 8.4 Å thick, with its lowest 57% of atoms held and Si outermost. In rev-vdW-DF2 it had the lowest surface energy of 19 endings of 9 low-index faces that aren't polar, each in its smallest cell, at chemical potentials midway between those of the film's equilibria with its two neighbouring solids. In rev-vdW-DF2's tests of this slab with Cl, CO and an adatom, a finer k-mesh than the energies' moved an energy of adsorption by up to 0.005 eV (0.3%), a wider cell (where the site was the same) by 0.04 eV (2.4%), and more held layers by 0.09 eV (5.5%), where the percentages are of those energies' mean size. Its outer atoms shift off their symmetric places, in patterns that lie within 0.02 eV a cell of one another. The film is taken to be this form of the crystal, though it may grow in another, or be amorphous.", "method": "Plane-wave PAW DFT in our DFT code. rev-vdW-DF2 made the structures and vibrations, from starts that learned potentials proposed, and r²SCAN+rVV10, optB88-vdW and RPBE are single points on those structures. optB88-vdW is close kin to rev-vdW-DF2, so their agreement shows little. RPBE has no dispersion, so it binds large fragments too weakly, to the slab and to each other. A star marks what is adsorbed. Energies are electronic, with no zero-point energy unless they say so. PET-MAD ran with D3 dispersion. The slab is W24Si60, with its lowest 48 atoms held, in a cell of 1.24 nm² by 27.5 Å, with a dipole correction. Its k-mesh is 2×2 shifted for structures and 3×3 for energies, which are extrapolated from a Gaussian smearing of 0.2 eV. Each energy had a search for lower electronic states. rev-vdW-DF2's also tested for a magnet, and the other methods have spin only where it found one. In a bond or a structure the slab's atoms are marked (s) and the layer's (l), and z is from the slab's highest atom under the layer alone. Atoms count as bonded within 1.22 times the sum of their covalent radii plus 0.1 Å, and hollows of different stacking aren't told apart. Wavenumbers are with the slab held still, so by the reduced mass the stretch of a bond to one of its atoms is too low, by up to about half where that atom is much the lighter. The layer is held still too, so the stretch of a heavy atom's bond to one of its light atoms can be several times too low. The layer's copies are spectators, and whatever the equation names is added to them. Every structure has that same count, which stay whole on the slab but are arranged anew, and its energy is taken against the layer alone, as its own search arranged it, which needn't be the lowest way. What is added can squeeze the spectators into the rest of a small cell, which can cost more than on a wide face at this coverage. Only a metal atom that is added, bare or in a complex, may bond to spectators, and not if one of its ligands is their like. Any other bond to one counts as another species, and so as another step. Whether such a layer would form, or last at a process's temperature, isn't tested here.", "the_layer_alone_in_rev-vdW-DF2": {"copies_by_their_bonds": {"C to 2 Si": 5, "C to 1 W": 3, "C to 1 Si and 1 W": 3, "C to 1 Si": 1}, "it_rebuilds_the_face": "It moves atoms of the slab by up to about 1.7 Å."}, "known_errors": ["Against 9 binding energies of H, O and small molecules on Ru, Rh and Ir, derived from measurements, the mean absolute error was 0.33 eV (29% of the mean size) in rev-vdW-DF2, 0.49 (43%) in r²SCAN+rVV10, 0.33 (29%) in optB88-vdW and 0.29 (25%) in RPBE. In rev-vdW-DF2, all of them were too strong. RPBE's error is mostly that of NH₃ and two alkanes, which it binds too weakly or not at all. In rev-vdW-DF2, 7 differences between them of over 0.2 eV (0.61 on average) were 25% off, and 100% had the right sign. So rev-vdW-DF2 missed our pass mark (0.2 eV and 25%, with differences under 50% off and 85% right in sign). Trends between faces are barely tested. No measured case had a halogen, a precursor or a large ligand, or was on Mo or a compound.", "That check is of clean faces. Among spectators only two values were checked, water's binding among O on Ru and CO's barrier to burning among O on Rh (with 0.44 of a layer, against the measured 0.5), and the mean absolute error was 0.18 eV (20% of the mean size) in rev-vdW-DF2, 0.33 (37%) in r²SCAN+rVV10, 0.18 (21%) in optB88-vdW and 0.27 (30%) in RPBE. These are too few for a pass.", "A lower arrangement may exist. A fragment that is no step's reactant has seldom had such a start.", "Of 161 random states and tops on covered faces, a search twice as long from another seed found one lower by over 0.1 eV for 29 (18%), by 1.12 eV at most, and only a higher one for 25. It found one for 1 of the 2 that had none.", "In 14 random cases with no spin in the narrower cells, VASP's r²SCAN+rVV10 gave the saddles' heights over their two ends within 0.008 eV of this program's on average (1.0% of their mean size), and 0.04 eV at worst."], "search": "The learned potential PET-MAD relaxed 112 starts, and then 64 changes to the lowest. The starts brought the free molecule down onto the layer or into a hole in it, or took its poses from the clean face, so a lower form may lie behind a barrier. Some were set aside, as two spectators came within bonding distance (28 starts); one of the slab's atoms left its site (27 starts); a spectator broke up (1 start). Another learned potential relaxed the lowest again. DFT relaxed 5 of the proposed structures.", "reaction": "Si3H8(g) → Si3H8*", "its_energy_eV": {"covered": {"rev-vdW-DF2": -0.4, "r²SCAN+rVV10": -0.41, "optB88-vdW": -0.56, "RPBE": 0.27, "range": "0.83 eV, 202% of their mean size (0.16 eV without RPBE)", "signs": "differ, but only by RPBE's"}, "clean": {"rev-vdW-DF2": -0.54, "r²SCAN+rVV10": -0.52, "optB88-vdW": -0.64, "RPBE": 0.28}}, "rise_from_the_clean_face_eV": {"rev-vdW-DF2": 0.15, "r²SCAN+rVV10": 0.12, "optB88-vdW": 0.07, "RPBE": -0.01, "range": "0.16 eV, of values near zero (0.08 eV without RPBE)", "signs": "too near zero to tell"}, "in_rev-vdW-DF2": {"bonded": "it lies clear of the slab", "bonded_on_the_clean_face": "no bond to the slab", "bonds_to_the_slab_Å": "none, and the nearest contact is 3.01 Å", "own_bonds_Å": {"Si1–H2": 1.49, "Si1–H3": 1.49, "Si1–H4": 1.5, "Si1–Si5": 2.35, "Si5–H6": 1.49, "Si5–H7": 1.5, "Si5–Si8": 2.34, "Si8–H9": 1.5, "Si8–H10": 1.49, "Si8–H11": 1.49}, "bader_charge_e": 0.06, "bader_charges_e": {"Si1": 1.92, "Si5": 1.34, "Si8": 1.91}, "work_function_eV": {"the_layer_alone": 5.64, "with_it": 5.55}, "wavenumbers_cm-1": "30 40 44 56 64 84 107 191 196 334 387 413 432 455 553 570 672 682 844 859 900 915 920 924 930 2115 2136 2140 2149 2151 2155 2158 2165", "to_the_nearest_spectators_Å": ["H4–O(l) 2.97", "H10–O(l) 3.07", "Si1–O(l) 3.30"], "structure_Å": "Si1 0.00 0.00 4.74; H2 -0.28 1.42 5.11; H3 -0.68 -0.90 5.72; H4 -0.59 -0.26 3.39; Si5 2.29 -0.49 4.67; H6 2.97 0.33 3.62; H7 2.92 -0.19 5.99; Si8 2.47 -2.78 4.20; H9 1.32 -3.18 3.32; H10 3.74 -3.15 3.51; H11 2.35 -3.58 5.46; O(l) -2.08 1.32 1.36; O(l) 5.40 -4.75 1.48; O(l) 1.02 1.99 2.32"}, "doubts": ["Some of these results are doubtful; see the notes after them."], "notes_on_the_results": {"doubts": ["Si3H8*, with the layer, moves an atom of the slab by about 1.59 Å, so it doesn't simply lie on the face as that was cut.", "The layer itself may not last. In rev-vdW-DF2 a structure of it in which one of the slab's atoms left its site lay 1.03 eV lower, and was set aside."]}, "run_times": ["a search for a fragment's layers with the learned potential PET-MAD (140 atoms): 8,206 s on 16 vCPUs (AMD EPYC).", "anneals by molecular dynamics, and relaxations with a learned potential, and not DFT (108 atoms): 87 s on one shared H100.", "relaxations with a learned potential, and not DFT, 2 runs (108 to 119 atoms): 2 to 3 s each on one shared H100.", "rev-vdW-DF2 relaxation of a slab in our DFT code, 10 runs (108 to 119 atoms): 65 to 1,570 s each on 16 vCPUs (AMD EPYC, Intel Xeon).", "rev-vdW-DF2 single point on a slab in our DFT code, with a search for lower electronic states, 6 runs (108 to 119 atoms): 23 to 426 s each on 16 vCPUs (AMD EPYC, Intel Xeon).", "a search for a fragment's poses with the learned potential PET-MAD (95 atoms): 637 s on 16 vCPUs (AMD EPYC).", "a search for a fragment's poses among spectators with the learned potential PET-MAD (119 atoms): 961 s on 16 vCPUs (Intel Xeon).", "r²SCAN+rVV10 single point on a slab in our DFT code, with a search for lower electronic states, 3 runs (108 to 119 atoms): 143 to 241 s each on 16 vCPUs (AMD EPYC, Intel Xeon).", "optB88-vdW single point on a slab in our DFT code, with a search for lower electronic states, 3 runs (108 to 119 atoms): 53 to 83 s each on 16 vCPUs (AMD EPYC, Intel Xeon).", "RPBE single point on a slab in our DFT code, with a search for lower electronic states, 3 runs (108 to 119 atoms): 35 to 70 s each on 16 vCPUs (AMD EPYC, Intel Xeon).", "rev-vdW-DF2 force constants of an adsorbate by finite differences in our DFT code, 2 runs (119 atoms): 459 to 523 s each on 16 vCPUs (AMD EPYC, Intel Xeon)."]}